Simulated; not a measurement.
{"formula": "CsNdHgSe3", "space_group": "Cmcm", "property": "large polarons", "method": {"name": "r²SCAN+rVV10, by Fröhlich's model and Feynman's solution of it, from the band masses, the Born charges and the vibrations at Γ, with the response to a field in r²SCAN", "program": "our DFT code", "known_error": "In our tests on six simple semiconductors and halides, the electrons' coupling lay within 20% of the value that follows from measurements in five (listed by Devreese, arXiv:cond-mat/0004497) and was half of it in CuCl (whose measured phonon we took from memory), and holes, edges of d or f bands and compounds of Pb, Bi or Po weren't tested; none of those tests used our PAW files with 4f in the core."}, "notes": ["Spin–orbit coupling is left out. Where an edge is made of the levels of Hg or Se, other than s levels, it can change that carrier's mass severalfold, and the other values change with the mass.", "With 4f held in the core, the band edges are those of the other electrons, and the real crystal may have a 4f level between them.", "Masses are in electron masses, at the polar phonons' energy from each band edge, and α is the Fröhlich coupling. The model leaves out short-range forces, which can trap a carrier whatever its α.", "The remaining notes are on the crystal's structure and ground state.", "Nd is calculated as trivalent, with its 4f electrons held in the core, so their moment and levels are left out. Its PAW file is pslibrary's, regenerated with an added f projector that was set by agreement with VASP.", "The gap in r²SCAN+rVV10 is typically 20 to 30% too narrow, by our tests.", "With spin–orbit coupling a gap in r²SCAN+rVV10 is usually too narrow, so it needn't be nearer the real one than the gap without.", "The ground state's values with spin–orbit coupling are our DFT code's without it, plus the changes that VASP finds in r²SCAN, since our DFT code can't add it with our PAW files that hold 4f electrons in the core."], "caution": "The crystal's structure or ground state is in some doubt; see the notes after the results.", "values": {"electron_frohlich_coupling": 1.34, "electron_polaron_binding_meV": 26, "electron_polaron_mass_m_e": 0.34, "hole_frohlich_coupling": 2.23, "hole_polaron_binding_meV": 44, "hole_polaron_mass_m_e": 1.1, "mean_longitudinal_polar_phonon_meV": 20}, "structure": {"cell": {"a": 4.34, "b": 15.773, "c": 11.267}, "sites": [["Cs", "4c", 0, 0.2567, 0.25], ["Nd", "4a", 0, 0, 0], ["Hg", "4c", 0, 0.5461, 0.25], ["Se", "4c", 0, 0.9381, 0.25], ["Se", "8f", 0, 0.3742, 0.5471]], "relaxed_in": "r²SCAN+rVV10", "starting_structure": "a measured one from the Crystallography Open Database"}, "ground_state": {"method": "r²SCAN+rVV10", "program": "our DFT code", "energy_above_hull_meV_per_atom": 0, "magnetic_order_without_4f_moments": "none"}, "notes_on_the_results": {"notes": ["ε∞ is 5.70 and ε₀ is 13.0, and 1/ε∞ − 1/ε₀, as a mean over directions, is 0.0968. The longitudinal polar modes that screen most lie between 10 and 24 meV.", "Electrons, at Γ: the conductivity mass is 0.26, and α uses ⟨√m⟩² = 0.27. Summed over the polar modes, α is 1.34, and with a mean phonon of 19 meV the length √(ħ/2mω) is 27.2 Å. The polaron is bound by 26.5 meV, and its mass is 0.34.", "Holes, at Γ: the conductivity mass is 0.53, and α uses ⟨√m⟩² = 0.74. Summed over the polar modes, α is 2.23, and with a mean phonon of 19 meV the length √(ħ/2mω) is 16.4 Å. The polaron is bound by 44.1 meV, and its mass is 1.1. With the band's anisotropy, the coupling is taken to add to the polaron's mass as α = 3.30 would in a round band. By direction and band, the masses run from about 0.20 to 2.1 or more, so one mass stands for them only roughly.", "The remaining notes are on the crystal's structure and ground state.", "The ground state's band edges weren't searched for again with spin–orbit coupling, so its gap with that may be too wide."]}, "run_times": {"this_property": ["Our DFT code, r²SCAN+rVV10 finite-difference Γ-point phonons with their ground state (12 atoms, 48 k-points): 5.8 min on 16 vCPUs (AMD EPYC).", "Our DFT code, r²SCAN DFPT permittivity and Born charges with their ground state (12 atoms, 48 k-points, 256-point k-mesh for the field's response in a reduced basis): 5.8 min on 16 vCPUs (AMD EPYC).", "Our DFT code, r²SCAN+rVV10 single point with band energies (12 atoms, 24 k-points, bands at 56 k-points): 11 s on 16 vCPUs (Intel Xeon).", "Together these used 3.1 vCPU-hours."]}}